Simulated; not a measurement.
{"formula": "Bi12MnO20", "space_group": "C2", "property": "Bader charges", "method": {"name": "r²SCAN+U (U = 1.7 eV on Mn), with Bader's analysis of the density", "program": "our DFT code", "known_error": "In our tests on over 100 crystals, our DFT code's and VASP's mean charges of an element differed by 0.01 e in the median, and by about 0.3 e at most, in perchlorates, where our DFT code's match a calculation with all the electrons."}, "notes": ["Sites are numbered by element in the order of the structure's list, and are given only where an element's atoms differ by 0.05 e or more.", "A Bader charge is not an oxidation state: in a salt it's usually smaller, and in an alloy it also counts how the atoms share the space.", "Our own script averages the atoms' charges, and gives any maximum of the density on a bond between two like atoms of a non-metal or metalloid to those atoms.", "The values leave out spin–orbit coupling.", "The remaining notes are on the crystal's structure and ground state.", "In our tests on oxides, the gap in r²SCAN with a U missed measured ones by 0.5 eV on average, and was about as often too wide as too narrow.", "r²SCAN+U can choose the wrong magnetic order, or give one to a crystal that really has none."], "caution": "The crystal's structure or ground state is in some doubt; see the notes after the results.", "structure": {"cell": {"a": 14.441, "b": 10.194, "c": 10.191, "beta": 134.83}, "sites": [["Bi", "4c", 0.0167, 0, 0.3354], ["Bi", "4c", 0.019, 0.648, 0.7005], ["Bi", "4c", 0.1744, 0.3089, 0.8511], ["Bi", "4c", 0.1761, 0.1439, 0.1942], ["Bi", "4c", 0.1786, 0.5048, 0.1616], ["Bi", "4c", 0.1881, 0.343, 0.5124], ["Mn", "2a", 0, 0.8256, 0], ["O", "4c", 0.0092, 0.4593, 0.258], ["O", "4c", 0.014, 0.1892, 0.7645], ["O", "4c", 0.0999, 0.9261, 0.0028], ["O", "4c", 0.1093, 0.7437, 0.2239], ["O", "4c", 0.1312, 0.071, 0.6204], ["O", "4c", 0.1351, 0.5761, 0.6473], ["O", "4c", 0.1955, 0.6336, 0.002], ["O", "4c", 0.197, 0.0244, 0.3955], ["O", "4c", 0.2463, 0.3166, 0.3765], ["O", "4c", 0.2457, 0.3399, 0.1115]], "relaxed_in": "r²SCAN+U (U = 1.7 eV on Mn)", "starting_structure": "a measured one from the Crystallography Open Database"}, "values": {"mean_charges_e": {"Bi": 1.89, "Mn": 1.86, "O": -1.23}, "charges_of_unlike_sites_e": {"O1": -1.24, "O2": -1.23, "O3": -1.14, "O4": -1.23, "O5": -1.23, "O6": -1.23, "O7": -1.25, "O8": -1.24, "O9": -1.23, "O10": -1.23}, "mean_basin_volumes_Å3": {"Bi": 19.9, "Mn": 8.5, "O": 14.2}}, "ground_state": {"method": "r²SCAN+U", "program": "our DFT code", "energy_above_hull_meV_per_atom": 23, "magnetic_order": "ferromagnetic", "kind_of_order_is_decided_in_this_method": false}, "notes_on_the_results": {"notes": ["The remaining notes are on the crystal's structure and ground state.", "An atom of Mn has a shortest bond of 1.75 Å, against 1.91 in the starting structure. So it may have ended in a lower spin state than the real crystal's, and then the structure, moments and gap aren't the real one's.", "The crystal's relaxation began in space group I23 with 33 atoms in the primitive cell, and didn't keep that symmetry.", "The magnetic order is undecided, since the lowest states are too close to rank with confidence. The spins lie 8.8 Å or more apart and hardly couple, so they would be paramagnetic at all but the lowest temperatures.", "The gap depends on the order: in r²SCAN+U and on the same k-points, another state, with opposed spins and no net moment, has a gap that is 0.06 eV wider."]}, "run_times": {"this_property": ["Our DFT code, r²SCAN+U single point with Bader charges (33 atoms, 120 k-points, spin-polarised): 4.6 min on 16 vCPUs (AMD EPYC)."]}}